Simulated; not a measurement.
{"formula": "Y4HfCo5", "space_group": "P4/mmm", "property": "orbital make-up of the electronic states", "method": {"name": "r²SCAN, with Löwdin's projections of the states", "program": "our DFT code", "known_error": "In our tests on 61 crystals, our DFT code and VASP agreed within 0.05 eV on a centre and 1 point on a share nine times in ten, but another choice of orbitals often changes a share by 10 to 60% of itself, and typically moves a centre by 0.1 eV, or by 0.3 for an early metal's d and 0.7 for a metal's p."}, "notes": ["Our DFT code projects the states on free atoms' orbitals, made orthogonal by Löwdin's method, and our own script averages over energy, so counts and shares are approximate.", "A shell's centre is the mean energy of the middle 80% of its filled states, over all its element's atoms, and its marks are the means around their 10% and 90% points. Its count includes its share of the bonds, so a formally empty shell has one too.", "Energies are from the Fermi level, and states are counted down to −12 eV, or −17 for Y 4d and Hf 5d. A shell may have gaps between its marks, so its centre is a mean and needn't be a level. Weight in a distant band can pull a mark far out, and the centre too.", "Densities of states are of both spins, and are converged to about 5%, except beside narrow peaks and in dips. Those at the Fermi level are averaged over about 0.1 eV, so beside a steep edge they take in its tail.", "The rest of the states lies in shells that aren't named, such as most elements' outer s, or in no orbital, as between the atoms. Most metals' empty p shells aren't projected on, so their neighbours' counts and shares take in part of that weight.", "The d shell of Y is wide enough to take in part of the neighbours' states, so its weight in the filled states and at the Fermi level can be too high.", "These states are calculated without spin–orbit coupling, which would split Hf 5d.", "The remaining notes are on the crystal's structure and ground state.", "r²SCAN puts the magnetic metals Cr, Fe and Co too low in energy beside many of their compounds, so one that has been made can seem unstable, most of all where that element is among its competing phases.", "r²SCAN can give a metal moments that are too large, or that the real one lacks, and can choose the wrong order."], "structure": {"cell": {"a": 3.324, "c": 16.817}, "sites": [["Y", "2g", 0, 0, 0.1962], ["Y", "2g", 0, 0, 0.3986], ["Hf", "1a", 0, 0, 0], ["Co", "1d", 0.5, 0.5, 0.5], ["Co", "2h", 0.5, 0.5, 0.0835], ["Co", "2h", 0.5, 0.5, 0.2956]], "relaxed_in": "r²SCAN", "starting_structure": "a guess, made by putting other elements into a known structure and scaling its cell"}, "values": {"filled_shells": {"Y 4d": {"electrons_per_atom": 2.3, "centre_eV": -1.75, "lower_mark_eV": -3.4, "upper_mark_eV": -0.5}, "Hf 5d": {"electrons_per_atom": 3.2, "centre_eV": -2.16, "lower_mark_eV": -3.9, "upper_mark_eV": -0.6}, "Co 3d": {"electrons_per_atom": 7.8, "centre_eV": -1.73, "lower_mark_eV": -2.9, "upper_mark_eV": -0.8}}, "states_at_the_fermi_level_per_eV_per_atom": 0.41, "mean_states_per_eV_per_atom_in_ranges_from_the_fermi_level": {"−1.5 to 0 eV": 1.55, "−0.3 to 0 eV": 0.45, "0 to 0.3 eV": 0.43, "0 to 1.5 eV": 0.5}, "shares_at_the_fermi_level_percent": {"Y 4d": 36, "Co 3d": 26, "Hf 5d": 9, "the rest": 29}, "states_at_the_fermi_level_per_eV_per_atom_of_its_element": {"Y 4d": 0.37, "Hf 5d": 0.36, "Co 3d": 0.21}}, "ground_state": {"method": "r²SCAN", "program": "our DFT code", "energy_above_hull_meV_per_atom": 30, "magnetic_order": "antiferromagnetic"}, "notes_on_the_results": {"notes": ["Within 1.5 eV of the Fermi level the density of states, per eV and atom and averaged over about 0.1 eV, is highest (2.66) at the lower end of that range. Within 1.5 eV of the Fermi level it is lowest (0.38) at +0.80 eV."]}, "run_times": {"this_property": ["Our DFT code, r²SCAN single point with density of states (20 atoms, 363 k-points, 1,200-point k-mesh for the density of states, spin-polarised): 1.9 min on 16 vCPUs (AMD EPYC)."]}}